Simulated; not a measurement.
{"material": "amorphous SiO₂/largely crystalline HfO₂ with an oxide layer of 75% Lu and 25% Be", "family": "dipole layers between amorphous silica and largely crystalline hafnia", "design": {"dopant": "Lu", "codopant": "Be", "share": 25}, "added_cations_1e14_per_cm2": {"Be": 1.81, "Lu": 5.44}, "method": "Learned potentials made this structure. NEP89 quenched the two films, and PET-MAD relaxed them, and then, with every mass set to 25 u, melted the middle of the stack at 5000 K, held it at 3200 K for 4.5 ps, cooled it to 1400 K in 9 ps and then to 100 K, and relaxed it. r²SCAN at 500 eV (PAW, Γ point, dipole correction) then relaxed it for up to 12 steps, towards 0.12 eV/Å. Atoms tagged 0 stayed where the potentials put them, and those tagged 2 moved as one body. The undoped stacks' and crystalline oxides' values were calculated beforehand in the DFT code, with the same PAW files. A threshold shift is the vacuum step of a blank, which is the same stack with a layer of HfO₂, less this stack's.", "check_against_measurements": "This method missed its check: for six elements, differences between mean shifts were 0.32 V off, where 0.25 was allowed and predicting no change gives 0.44. That supports a large change's direction, and not its size. The other quantities are unchecked. No measured shift was compared for Be. No measured shift was compared for Lu.", "limits": "There is no silicon channel, gate metal or fixed charge, and the layer was put at the interface by hand. The potentials have no explicit long-range electrostatics. PET-MAD's energies favour large dipoles more than r²SCAN's do, so it probably exaggerates differences between layers. The slab's free faces can set its gap. The melt's height is fixed by an assumed volume for each oxide, which the added thickness mostly repeats.", "note": "This is one small glass. Its step scatters from glass to glass by 0.6 to 1.2 V, depending on the layer, so only the mean of many is a prediction. A state's shares are as the DFT code divides it among the atoms, and another division would give other shares.", "zero_of_the_shifts": "The blank only adds HfO₂ to HfO₂, which should shift nothing, yet its vacuum step lies 0.26 ± 0.05 V from that of the stack with no layer, for an unknown cause. So the zero of these shifts is unsure by about that much, and those from the blank were mostly more negative than the measured ones. This layer's mean shift is negative from the blank and positive from the stack with no layer, so the calculation doesn't show which way it moves a threshold.", "threshold_shift_of_all_cells_V": {"mean": -0.246, "standard_error": 0.077, "cells": 128, "mean_from_the_stack_with_no_layer": 0.019}, "r2SCAN": {"vacuum_step_hafnia_less_silica_eV": -0.144, "slab_gap_eV": 3.736, "highest_filled_state_shares": {"O": 0.95, "Si": 0.0, "Hf": 0.05, "Lu": 0.0, "Be": 0.0}, "lowest_empty_state_shares": {"O": 0.61, "Si": 0.06, "Hf": 0.12, "Lu": 0.21, "Be": 0.0}, "threshold_shift_V": -1.244, "largest_force_left_eV_per_angstrom": 0.082, "dopants": {"Be": {"effective_coordination_number": 2.95, "oxygen_bond_angstrom": 1.545, "share_of_its_oxygens_on_Si": 0.33, "share_of_its_oxygens_on_Hf": 0.67}, "Lu": {"effective_coordination_number": 4.69, "oxygen_bond_angstrom": 2.179, "share_of_its_oxygens_on_Si": 0.46, "share_of_its_oxygens_on_Hf": 0.75}}, "Si_O_Si_bridges": 39, "oxygens_on_one_Si": 18, "O_O_bonds": 0}, "structure_from_the_learned_potentials": {"cell_angstrom": [10.5, 10.5, 29.0], "elements": "O O O Si O O Si Si O O O O O O Si O O Si Si O O O Si O O Si Si Si Si O O O Si Si O O O O O O O O O Si O Si O O O O O O Si Si Si O Si O Si O Si O O Si O Si Si O O O O O O O Hf O O O Hf O O O Hf O O O O Hf Hf Hf O Hf Hf Hf O Hf Hf O Hf O Hf Hf O O O Hf Hf O O O O O Hf O O O Hf O O O Hf Hf O Hf O Hf Hf O O O O O O O O O Hf O O O O O O O Lu Lu Be O O O O O O O O O O Lu O Lu Be Lu Lu", "tags": "0010101110110011100001100000111101010111100011001100110001111111000011002121222112111212221121211121112122122111121222122221211111122211222212121111111111111111111", "positions_angstrom": [[1.993, 1.491, 8.941], [4.124, 2.274, 7.544], [1.507, 9.205, 19.313], [9.264, 4.665, 6.019], [8.826, 9.201, 10.271], [5.684, 2.677, 5.512], [5.009, 8.848, 9.134], [2.842, 3.15, 11.477], [8.01, 1.08, 10.258], [8.797, 4.752, 7.574], [7.66, 8.018, 12.264], [0.72, 5.8, 9.861], [2.145, 7.383, 8.004], [10.11, 0.345, 8.696], [6.15, 6.233, 9.414], [9.249, 2.316, 12.273], [3.333, 3.417, 9.931], [0.971, 0.713, 7.933], [4.201, 2.12, 5.938], [4.209, 0.537, 5.576], [8.827, 8.846, 6.029], [4.065, 3.577, 12.447], [8.664, 10.467, 9.276], [0.707, 1.694, 6.65], [6.186, 9.282, 6.008], [2.077, 8.446, 6.771], [9.853, 7.606, 6.339], [4.667, 9.713, 6.397], [7.051, 4.58, 14.897], [4.059, 7.975, 16.118], [7.573, 6.921, 9.866], [6.541, 4.792, 8.778], [0.854, 7.152, 8.968], [1.357, 9.118, 13.435], [7.365, 2.613, 7.643], [5.288, 5.997, 10.741], [4.688, 10.034, 7.985], [3.687, 8.662, 10.053], [10.323, 8.682, 13.306], [1.031, 8.357, 10.043], [8.979, 3.765, 17.455], [10.065, 7.369, 7.965], [2.804, 2.816, 5.365], [7.881, 3.848, 8.561], [6.196, 9.162, 10.22], [8.97, 5.245, 16.708], [1.689, 9.894, 7.376], [1.978, 3.761, 7.642], [9.773, 5.324, 15.297], [2.342, 0.18, 16.175], [3.549, 8.567, 6.096], [7.71, 10.076, 8.032], [2.635, 7.286, 15.602], [1.092, 5.686, 11.456], [2.926, 2.761, 8.511], [8.186, 3.61, 5.346], [1.425, 3.113, 6.257], [5.401, 7.384, 8.483], [8.094, 2.451, 11.113], [2.24, 9.359, 12.059], [7.533, 8.318, 10.685], [10.256, 1.435, 17.313], [7.362, 5.357, 16.269], [2.407, 8.26, 10.89], [9.304, 6.249, 5.603], [7.235, 2.443, 6.021], [7.643, 9.903, 6.422], [7.726, 0.898, 5.73], [8.57, 3.537, 9.978], [1.56, 4.165, 11.82], [0.268, 4.088, 5.686], [0.856, 7.983, 5.788], [8.318, 4.959, 23.601], [7.897, 3.18, 14.841], [1.774, 3.206, 23.225], [7.499, 0.677, 17.457], [8.315, 1.459, 23.597], [0.302, 10.207, 21.84], [9.688, 8.456, 22.126], [5.362, 0.935, 15.791], [9.991, 9.334, 17.621], [0.3, 3.208, 21.838], [5.598, 1.24, 17.942], [9.638, 8.138, 19.934], [9.466, 5.034, 20.023], [3.025, 10.214, 21.642], [4.227, 8.439, 19.952], [1.774, 10.207, 23.227], [1.774, 6.705, 23.221], [7.025, 6.706, 23.229], [2.432, 1.671, 11.836], [8.509, 3.343, 19.533], [4.44, 8.459, 22.124], [0.152, 0.226, 18.912], [3.068, 8.459, 23.593], [3.276, 10.207, 19.502], [8.865, 7.16, 13.559], [6.704, 2.638, 19.02], [7.021, 3.206, 23.226], [1.293, 0.204, 13.725], [1.55, 1.974, 16.507], [5.322, 4.244, 18.865], [0.625, 1.458, 23.653], [4.538, 9.931, 17.783], [3.068, 4.956, 23.592], [9.688, 1.457, 22.126], [8.66, 1.834, 16.239], [5.877, 8.46, 23.654], [5.55, 3.206, 21.836], [4.711, 2.963, 17.381], [4.551, 1.241, 19.781], [1.916, 6.399, 19.128], [3.972, 9.998, 15.576], [3.027, 6.708, 21.638], [1.918, 1.109, 18.568], [5.553, 6.708, 21.839], [4.436, 1.456, 22.126], [0.627, 4.96, 23.651], [7.038, 7.936, 18.334], [8.276, 10.207, 21.643], [7.023, 10.207, 23.226], [9.686, 4.957, 22.126], [8.318, 8.457, 23.599], [3.545, 4.339, 16.21], [0.627, 8.454, 23.652], [0.618, 7.596, 18.43], [8.234, 6.746, 19.557], [3.065, 2.694, 15.1], [8.2, 7.826, 15.166], [5.494, 4.268, 14.606], [1.438, 7.481, 16.612], [8.275, 6.707, 21.643], [0.303, 6.706, 21.832], [5.876, 4.957, 23.651], [4.688, 5.576, 17.49], [9.557, 1.621, 19.937], [4.439, 4.957, 22.122], [5.874, 1.456, 23.652], [3.021, 3.202, 21.639], [3.067, 1.458, 23.602], [4.086, 5.126, 20.074], [8.272, 3.21, 21.642], [7.615, 5.358, 13.532], [5.554, 10.208, 21.833], [4.759, 2.146, 14.042], [9.888, 3.943, 13.687], [2.638, 0.503, 12.761], [1.958, 3.794, 17.157], [10.337, 5.859, 12.498], [7.004, 5.139, 19.333], [8.573, 0.216, 15.098], [9.356, 6.446, 17.742], [3.93, 0.242, 13.65], [10.448, 2.264, 14.905], [6.727, 2.915, 11.817], [2.301, 6.798, 11.647], [2.87, 5.816, 15.049], [9.772, 0.61, 13.497], [2.384, 8.34, 14.365], [8.151, 9.119, 16.783], [2.892, 6.135, 20.182], [4.961, 7.661, 18.134], [5.778, 4.736, 12.24]]}, "structure_after_r2SCAN": {"cell_angstrom": [10.5, 10.5, 29.0], "elements": "O O O Si O O Si Si O O O O O O Si O O Si Si O O O Si O O Si Si Si Si O O O Si Si O O O O O O O O O Si O Si O O O O O O Si Si Si O Si O Si O Si O O Si O Si Si O O O O O O O Hf O O O Hf O O O Hf O O O O Hf Hf Hf O Hf Hf Hf O Hf Hf O Hf O Hf Hf O O O Hf Hf O O O O O Hf O O O Hf O O O Hf Hf O Hf O Hf Hf O O O O O O O O O Hf O O O O O O O Lu Lu Be O O O O O O O O O O Lu O Lu Be Lu Lu", "tags": "0010101110110011100001100000111101010111100011001100110001111111000011002121222112111212221121211121112122122111121222122221211111122211222212121111111111111111111", "positions_angstrom": [[1.993, 1.491, 8.941], [4.124, 2.274, 7.544], [1.796, 9.545, 19.328], [9.264, 4.665, 6.019], [8.849, 9.183, 10.235], [5.684, 2.677, 5.512], [5.051, 8.85, 9.127], [2.983, 3.234, 11.478], [8.056, 1.084, 10.303], [8.797, 4.752, 7.574], [7.762, 8.033, 12.278], [0.772, 5.793, 9.842], [2.145, 7.383, 8.004], [10.11, 0.345, 8.696], [6.175, 6.248, 9.395], [9.375, 2.413, 12.253], [3.385, 3.444, 9.898], [0.971, 0.713, 7.933], [4.201, 2.12, 5.938], [4.209, 0.537, 5.576], [8.827, 8.846, 6.029], [4.224, 3.688, 12.409], [8.666, 10.468, 9.285], [0.707, 1.694, 6.65], [6.186, 9.282, 6.008], [2.077, 8.446, 6.771], [9.853, 7.606, 6.339], [4.667, 9.713, 6.397], [7.251, 4.754, 14.904], [4.17, 8.169, 16.238], [7.6, 6.899, 9.89], [6.55, 4.8, 8.767], [0.854, 7.152, 8.968], [1.565, 9.223, 13.448], [7.365, 2.613, 7.643], [5.294, 6.033, 10.711], [4.688, 10.034, 7.985], [3.708, 8.666, 9.992], [10.521, 8.789, 13.383], [1.046, 8.358, 10.044], [9.322, 4.073, 17.394], [10.065, 7.369, 7.965], [2.804, 2.816, 5.365], [7.881, 3.848, 8.561], [6.226, 9.14, 10.237], [9.211, 5.547, 16.658], [1.689, 9.894, 7.376], [1.978, 3.761, 7.642], [9.929, 5.65, 15.186], [2.622, 0.395, 16.178], [3.549, 8.567, 6.096], [7.71, 10.076, 8.032], [2.797, 7.467, 15.629], [1.191, 5.728, 11.429], [2.926, 2.761, 8.511], [8.186, 3.61, 5.346], [1.425, 3.113, 6.257], [5.464, 7.404, 8.448], [8.169, 2.47, 11.147], [2.346, 9.406, 12.02], [7.576, 8.302, 10.706], [10.553, 1.712, 17.294], [7.592, 5.568, 16.246], [2.446, 8.295, 10.867], [9.304, 6.249, 5.603], [7.235, 2.443, 6.021], [7.643, 9.903, 6.422], [7.726, 0.898, 5.73], [8.572, 3.545, 9.973], [1.682, 4.225, 11.821], [0.268, 4.088, 5.686], [0.856, 7.983, 5.788], [8.644, 5.345, 23.572], [8.088, 3.349, 14.877], [2.099, 3.592, 23.196], [7.823, 0.848, 17.474], [8.641, 1.846, 23.568], [0.628, 10.593, 21.81], [10.014, 8.842, 22.097], [5.669, 1.096, 15.764], [10.336, 9.608, 17.606], [0.626, 3.594, 21.809], [5.922, 1.46, 17.917], [9.938, 8.434, 19.88], [9.815, 5.408, 19.974], [3.351, 10.6, 21.613], [4.561, 8.827, 19.996], [2.1, 10.593, 23.198], [2.1, 7.092, 23.192], [7.351, 7.093, 23.2], [2.591, 1.75, 11.837], [8.847, 3.698, 19.503], [4.766, 8.845, 22.094], [0.442, 0.542, 18.91], [3.394, 8.845, 23.564], [3.577, 10.544, 19.492], [9.041, 7.309, 13.628], [7.092, 2.891, 18.918], [7.347, 3.592, 23.196], [1.548, 0.31, 13.748], [1.863, 2.222, 16.491], [5.643, 4.452, 18.874], [0.951, 1.844, 23.624], [4.793, 10.19, 17.779], [3.394, 5.342, 23.562], [10.014, 1.843, 22.097], [8.928, 2.051, 16.278], [6.203, 8.847, 23.624], [5.876, 3.592, 21.806], [5.056, 3.17, 17.357], [4.861, 1.596, 19.739], [2.646, 7.047, 18.876], [4.232, 10.169, 15.609], [3.353, 7.095, 21.608], [2.212, 1.419, 18.536], [5.878, 7.095, 21.81], [4.761, 1.842, 22.096], [0.953, 5.346, 23.622], [7.235, 8.168, 18.335], [8.602, 10.593, 21.613], [7.349, 10.593, 23.196], [10.012, 5.344, 22.097], [8.644, 8.843, 23.57], [3.896, 4.536, 16.176], [0.953, 8.84, 23.623], [0.942, 7.93, 18.421], [8.495, 7.058, 19.533], [3.388, 2.856, 15.095], [8.283, 8.08, 15.14], [5.688, 4.456, 14.609], [1.496, 7.674, 16.507], [8.601, 7.093, 21.614], [0.628, 7.092, 21.802], [6.202, 5.343, 23.621], [5.054, 5.728, 17.445], [9.902, 1.989, 19.913], [4.765, 5.343, 22.092], [6.2, 1.842, 23.623], [3.347, 3.589, 21.609], [3.393, 1.845, 23.572], [4.5, 5.58, 20.022], [8.598, 3.597, 21.612], [7.805, 5.47, 13.509], [5.88, 10.594, 21.804], [5.075, 2.257, 14.001], [9.993, 4.111, 13.645], [2.858, 0.671, 12.842], [2.297, 4.021, 17.142], [10.444, 5.952, 12.449], [7.334, 5.374, 19.34], [8.875, 0.422, 15.146], [9.583, 6.77, 17.676], [4.167, 0.391, 13.653], [10.694, 2.489, 14.852], [6.837, 2.951, 11.92], [2.398, 6.826, 11.6], [3.104, 6.007, 15.089], [10.044, 0.801, 13.542], [2.651, 8.486, 14.348], [8.436, 9.307, 16.823], [3.336, 6.627, 20.123], [5.092, 7.816, 18.208], [5.928, 4.87, 12.25]]}, "run_times": ["melt and quench of 2 cells with the learned potential PET-MAD, 64 runs (163 atoms): 2,660 to 5,688 s each on 4 vCPUs (AMD EPYC, Intel Xeon).", "r²SCAN relaxation, 128 runs (163 atoms): 134 to 571 s each on 16 vCPUs (AMD EPYC, Intel Xeon).", "HSE06 single point, 4 runs (163 atoms): 427 to 854 s each on 16 vCPUs (AMD EPYC, Intel Xeon)."]}